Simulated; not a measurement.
{"formula": "LaScZnGa", "space_group": "F-43m", "property": "orbital make-up of the electronic states", "method": {"name": "r²SCAN, with Löwdin's projections of the states", "program": "our DFT code", "known_error": "In our tests on 61 crystals, our DFT code and VASP agreed within 0.05 eV on a centre and 1 point on a share nine times in ten, but another choice of orbitals often changes a share by 10 to 60% of itself, and typically moves a centre by 0.1 eV, or by 0.3 for an early metal's d and 0.7 for a metal's p."}, "notes": ["Our DFT code projects the states on free atoms' orbitals, made orthogonal by Löwdin's method, and our own script averages over energy, so counts and shares are approximate.", "A shell's centre is the mean energy of the middle 80% of its filled states, over all its element's atoms, and its marks are the means around their 10% and 90% points. Its count includes its share of the bonds, so a formally empty shell has one too.", "In our tests against measurement (in arXiv:1505.05245 and arXiv:2007.11150), r²SCAN put the d states of Zn and Cd 1.6 to 3.2 eV too high.", "Energies are from the Fermi level, and states are counted down to −12 eV, or −17 for La 5d, Sc 3d, Zn 3d, Ga 4s and Ga 4p. A shell may have gaps between its marks, so its centre is a mean and needn't be a level. Weight in a distant band can pull a mark far out, and the centre too.", "Densities of states are of both spins, and are converged to about 5%, except beside narrow peaks and in dips. Those at the Fermi level are averaged over about 0.1 eV, so beside a steep edge they take in its tail.", "The rest of the states lies in shells that aren't named, such as most elements' outer s, or in no orbital, as between the atoms. Most metals' empty p shells aren't projected on, so their neighbours' counts and shares take in part of that weight.", "The d shells of La and Sc are wide enough to take in part of the neighbours' states, so their weight in the filled states and at the Fermi level can be too high.", "The f shell of La is empty in the free atom, so its count is mixed in from other states, and its weight in the filled states and at the Fermi level depends much on the projection."], "values": {"filled_shells": {"La 5d": {"electrons_per_atom": 2.8, "centre_eV": -2.06, "lower_mark_eV": -5.4, "upper_mark_eV": -0.3}, "La 4f": {"electrons_per_atom": 0.2, "centre_eV": -0.98, "lower_mark_eV": -3.6, "upper_mark_eV": -0.1}, "Sc 3d": {"electrons_per_atom": 1.7, "centre_eV": -1.33, "lower_mark_eV": -4.9, "upper_mark_eV": -0.1}, "Zn 3d": {"electrons_per_atom": 9.9, "centre_eV": -7.28, "lower_mark_eV": -7.3, "upper_mark_eV": -7.2}, "Ga 4s": {"electrons_per_atom": 1.3, "centre_eV": -6.0, "lower_mark_eV": -7.2, "upper_mark_eV": -3.9}, "Ga 4p": {"electrons_per_atom": 2.6, "centre_eV": -1.77, "lower_mark_eV": -6.2, "upper_mark_eV": -0.6}}, "states_at_the_fermi_level_per_eV_per_atom": 0.76, "mean_states_per_eV_per_atom_in_ranges_from_the_fermi_level": {"−1.5 to 0 eV": 0.71, "−0.3 to 0 eV": 0.84, "0 to 0.3 eV": 0.65, "0 to 1.5 eV": 1.1}, "shares_at_the_fermi_level_percent": {"Sc 3d": 46, "La 5d": 32, "Ga 4p": 5, "La 4f": 4, "Ga 4s": 1, "the rest": 11}, "states_at_the_fermi_level_per_eV_per_atom_of_its_element": {"La 5d": 0.96, "La 4f": 0.12, "Sc 3d": 1.4, "Zn 3d": 0.014, "Ga 4s": 0.027, "Ga 4p": 0.16}}, "structure": {"cell": {"a": 7.145}, "sites": [["La", "4a", 0, 0, 0], ["Sc", "4b", 0.5, 0.5, 0.5], ["Zn", "4c", 0.25, 0.25, 0.25], ["Ga", "4d", 0.75, 0.75, 0.75]], "relaxed_in": "r²SCAN", "starting_structure": "a calculated one from the Alexandria database"}, "ground_state": {"method": "r²SCAN", "program": "our DFT code", "energy_above_hull_meV_per_atom": 89, "magnetic_order": "none"}, "notes_on_the_results": {"notes": ["Within 1.5 eV of the Fermi level the density of states, per eV and atom and averaged over about 0.1 eV, is highest (2.43) at +1.25 eV. It stays above half of that from +0.83 to +1.38 eV. Within 1.5 eV of the Fermi level it is lowest (0.36) at +0.60 eV."]}, "run_times": {"this_property": ["Our DFT code, r²SCAN single point with density of states (4 atoms, 9×9×9 k-mesh, 16×16×16 k-mesh for the density of states): 19 s on 4 vCPUs (AMD EPYC)."]}}